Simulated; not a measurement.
{"material": "anatase TiO₂, as a (100) film at +2% biaxial strain", "wanted": "its permittivity, soft modes and gap, as a capacitor's dielectric", "series": ["anatase TiO₂, as a (hkl) film at +2% biaxial strain: the film's plane changes", "anatase TiO₂, as a (100) film under biaxial strain: the strain changes"], "method": "Plane-wave PAW DFT in VASP 6.6.1 (a patched build, r10), at 0 K and without spin, in a neutral periodic cell, Ti₈O₁₆. It has a cutoff of 600 eV, mostly the GW potentials, a correction for Pulay stress, and 8 k-points, moved a quarter of a step off Γ. The learned potential PET-MAD searched for distortions from 33 shaken starts, and PBEsol relaxed its lowest minimum. Each functional relaxed the atoms and the lattice itself, and went on downhill wherever a vibration at Γ was unstable, alone or with a strain, whose stiffness was taken from the learned potential. So only distortions with this cell's period were tried. The film is a bulk cell with no surfaces, which can stretch and shear out of its plane. Its strain is counted from the stress-free cell's lattice in the same functional, made tetragonal at its own volume, and is positive in tension. Force constants are by central differences: along all 69 directions in PBEsol, and along the soft and polar ones (15 in r²SCAN+rVV10 and 15 in the LDA) in the others, with PBEsol's between the rest. Optical permittivities and Born charges are by perturbation theory, which VASP doesn't have for meta-GGAs. So each permittivity that is labelled r²SCAN+rVV10 has that functional's structure and forces, but PBEsol's optical part and Born charges on that structure. For fields of 1 MV/cm, the atoms are relaxed at fixed strain under the field's forces on their zero-field Born charges, with the symmetry that the field leaves. Gaps are on a finer mesh through Γ. A hybrid's is for the r²SCAN+rVV10 structure, as PBEsol's gap there plus the hybrid's change from it on a coarse mesh. The dielectric-dependent hybrid is PBE0 with its share of exact exchange set to 1 over PBEsol's mean optical permittivity there. G₀W₀'s gap is likewise PBEsol's plus its change, from PBEsol's orbitals in the primitive cell, with full-frequency screening and the basis extrapolated from cutoffs of 250 and 400 eV.", "definitions": "Permittivities are relative and at fixed strain, for one domain with classical ions at 0 K, and have no part from moving walls, hopping defects or carriers. a, b and c are the conventional axes of the ideal anatase structure, as this cell deforms them. Where it shears them, values along a, b and c are along the three perpendicular directions that lie nearest to them. A mean is a third of the trace. A numerical range is for every force constant being 0.1 eV/Å² stiffer or softer, and a permittivity is given as over a value where a direction that carries a dipole is too flat to resolve. The permittivity between two fields is the change in electric displacement over the change in field, each applied to the relaxed cell. An axis's soft mode is the lowest transverse vibration that gives at least a tenth of the ions' permittivity along it, or else the one that gives most. Where several give about a tenth, a slight change in the forces can change which that is. Even with no strain, a film's plane can split equal vibrations, and so their share. A negative frequency is an imaginary one. A polar distortion is one that allows a polarisation which the ions on their ideal sites wouldn't, and may be only a dopant's off-centring. Shifts are from the nearest ideal sites, less the anions' mean shift. Their polarisation has no part from the electrons, and includes that of the atoms that move around a dopant or vacancy, which isn't ferroelectricity. Space groups hold within 0.012 Å, and coordinations are Hoppe's effective ones. A cell's framework is the bonds of the cations on Ti's sites, up to 1.3 times each one's mean length. The cell counts as its phase while it keeps most of the ideal framework's bonds, gains few others, and keeps roughly its shape, so it may be tilted, distorted, or rebuilt around a dopant.", "known_errors": ["Against measurements, where the first method is judged by marks that were set beforehand. In these checks alone, a cell with any polar distortion counts as having a 1/ε of 0, since none of the measured crystals is ferroelectric.", "1/ε of rutile, anatase, SnO₂ and GeO₂ at room temperature, in r²SCAN+rVV10, PBEsol and the LDA: 7 values are off by a mean 27%, 31% and 21%, or with signs −23%, −31% and −19% (mark 20%). That misses.", "1/ε of rutile, titanates and BaZrO₃ under 50 K, in r²SCAN+rVV10, PBEsol and the LDA: 6 values are off by a mean 32%, 49% and 31%, or with signs −27%, −49% and −2.7% (mark 20%). That misses.", "1/ε between undoped oxides or their axes, in r²SCAN+rVV10, PBEsol and the LDA: 20 changes are off by 23%, 24% and 26% of their mean size (mark 50%); the sign is right in 20, 20 and 20 of 20 (mark 80%). That passes. Scored again afterwards, with each polar cell's own permittivity: 20 changes are off by 24%, 26% and 26% of their mean size; the sign is right in 20, 19 and 20 of 20.", "Anatase's soft mode under strain, with no measurement on strained rutile, in r²SCAN+rVV10, PBEsol and the LDA: 3 changes are off by 113%, 121% and 62% of their mean size (mark 50%); the sign is right in 3, 3 and 3 of 3 (mark 100%). That misses.", "SrTiO₃'s permittivity between ±1 MV/cm at room temperature, from a fit that is probably extrapolated, and which of two directions in rutile a field lowers more, in r²SCAN+rVV10, PBEsol and the LDA: 1 value is off by 39%, 54% and 17%, or with signs 39%, 54% and 17% (mark 30%); the sign is right in 1, 1 and 1 of 1 (mark 100%). That misses.", "Undoped oxides' soft modes at room temperature, in r²SCAN+rVV10, PBEsol and the LDA: 11 values are off by a mean 17%, 27% and 15%, or with signs −14%, −27% and −9% (mark 15%). That misses.", "Lattice constants from rutile to RuO₂, IrO₂ and SnO₂, in r²SCAN+rVV10, PBEsol and the LDA: 6 changes are off by 10%, 17% and 16% of their mean size (mark 20%); the sign is right in 6, 6 and 6 of 6 (mark 100%). That passes.", "Undoped oxides' lattice constants at room temperature, in r²SCAN+rVV10, PBEsol and the LDA: 12 values are off by a mean 0.2%, 0.3% and 1.2%, or with signs −0.2%, −0.3% and −1.2% (mark 0.5%). That passes.", "Undoped oxides' optical permittivity, which for the first method is PBEsol's on its structure, in r²SCAN+rVV10, PBEsol and the LDA: 7 values are off by a mean 15%, 16% and 15%, or with signs 15%, 16% and 15% (mark 10%). That misses.", "Undoped oxides' gaps, mostly optical ones, in HSE06, the dielectric-dependent hybrid, r²SCAN+rVV10, PBEsol and the LDA: 18 values are off by a mean 8%, 6%, 29%, 42% and 40%, or with signs −2.6%, 3.0%, −29%, −42% and −40% (mark 10%); 11 changes are off by 38%, 20%, 38%, 48% and 43% of their mean size (mark 50%); the sign is right in 10, 11, 10, 9 and 10 of 11 (mark 80%). That passes.", "A ferroelectric cell's permittivity is that of one frozen domain. So a dopant or strain that makes it more polar can lower it here, and yet raise it at room temperature, by bringing the Curie point nearer. No such permittivity has a check against measurements.", "A finer k-mesh moved a soft mode's force constant by up to 0.1 eV/Å² in rutile, anatase and SrTiO₃, which is about 3% of a permittivity of 100, and 30% of one of 1,000. Equivalent axes can differ by as much. Four cases were repeated whole on finer meshes, which moved their gaps by under 1%.", "In the first 63 repeats in Quantum ESPRESSO, with other potentials, PBEsol's 1/ε differed by a median 3%. Soft crystals differed more: KTaO₃'s permittivity was about 330 here and 2,500 there, and BaO's 109 and 75.", "The learned potential slightly favours polar forms. Of the first 135 cells that were searched again from another seed, two ended lower, by 1 and 4 meV per formula unit. "], "static_permittivity_normal_to_the_film": {"r²SCAN+rVV10": 48.9, "PBEsol": 51.8, "LDA": 44.4}, "static_permittivity_along_a_b_c": {"r²SCAN+rVV10": [48.9, 89.7, 28.4], "PBEsol": [51.8, 104, 30.3], "LDA": [44.4, 80.4, 28.1]}, "mean_static_permittivity": {"r²SCAN+rVV10": 55.7, "PBEsol": 62.1, "LDA": 51.0}, "optical_permittivity_along_a_b_c": {"PBEsol on the r²SCAN+rVV10 structure": [7.06, 6.62, 6.27], "PBEsol": [7.05, 6.6, 6.26], "LDA": [7.07, 6.65, 6.28]}, "normal to the film": {"static_permittivity's_numerical_range": {"r²SCAN+rVV10": [48.5, 49.4], "PBEsol": [51.3, 52.3], "LDA": [44.0, 44.8]}, "permittivity_between_fields_of_±1_MV_per_cm": {"r²SCAN+rVV10": 48.7, "PBEsol": 51.6, "LDA": 44.5}, "polarisation_gained_in_each_field_uC_per_cm2": {"r²SCAN+rVV10": [4.22, 4.22], "PBEsol": [4.48, 4.48], "LDA": [3.85, 3.85]}, "energy_stored_in_each_field_J_per_cm3": {"r²SCAN+rVV10": [2.11, 2.11], "PBEsol": [2.23, 2.23], "LDA": [1.92, 1.92]}}, "soft_mode_along_a_b_c_per_cm": {"r²SCAN+rVV10": [273, 187, 325], "PBEsol": [261, 172, 312], "LDA": [275, 194, 332]}, "its_share_of_the_ions'_permittivity": {"r²SCAN+rVV10": [0.75, 0.93, 0.99], "PBEsol": [0.74, 0.93, 0.99], "LDA": [0.66, 0.89, 0.99]}, "the_cell's_lowest_and_highest_optical_vibration_per_cm": {"PBEsol": [56, 792]}, "gap_eV": {"r²SCAN+rVV10": 2.59, "PBEsol": 2.19, "LDA": 2.17, "HSE06": 3.73, "dielectric-dependent hybrid": 3.54, "G₀W₀": 3.94}, "dielectric-dependent_hybrid's_share_of_exact_exchange": 0.15, "space_group": {"r²SCAN+rVV10": "Imma", "PBEsol": "Imma", "LDA": "Imma"}, "a_b_c_A": {"r²SCAN+rVV10": [3.713, 3.85, 9.719], "PBEsol": [3.706, 3.845, 9.744], "LDA": [3.681, 3.817, 9.65]}, "angles_deg": {"r²SCAN+rVV10": [90.0, 90.0, 90.0], "PBEsol": [90.0, 90.0, 90.0], "LDA": [90.0, 90.0, 90.0]}, "volume_per_formula_unit_A3": {"r²SCAN+rVV10": 34.73, "PBEsol": 34.71, "LDA": 33.9}, "mean_polar_shift_of_Ti_along_a_b_c_A": {"r²SCAN+rVV10": [0.0, 0.0, 0.0], "PBEsol": [0.0, 0.0, 0.0], "LDA": [0.0, 0.0, 0.0]}, "as_a_film": {"normal_along_a_b_c": [1.0, 0.0, 0.0], "mean_stress_in_the_plane_GPa": {"r²SCAN+rVV10": 5.5, "PBEsol": 5.2, "LDA": 5.7}, "energy_over_the_stress-free_cell_meV_per_formula_unit": {"r²SCAN+rVV10": 24.8, "PBEsol": 22.8, "LDA": 25.0}}, "what_explains_them_in_r²SCAN+rVV10": {"by_element": {"Ti": {"mean_bond_A": 1.954, "shortest_bond_A": 1.913, "coordination": 5.9, "largest_shift_A": 0.04, "mean_PBEsol_born_charge_along_a_b_c_e": [6.75, 6.26, 5.69]}, "O": {"largest_shift_A": 0.03, "mean_PBEsol_born_charge_along_a_b_c_e": [-3.38, -3.13, -2.84]}}, "framework's_bonds": {"ideal": 48, "lost": 0, "new": 0}, "valence_edge": {"over_the_mean_potential_at_the_oxygen_cores_eV": 122.24, "elements'_shares": {"O": 0.98}}, "conduction_edge": {"over_the_mean_potential_at_the_oxygen_cores_eV": 124.83, "elements'_shares": {"Ti": 0.98}}}, "changes": {"from": "anatase TiO₂, as a (100) film at 0% biaxial strain", "1000 over the static permittivity normal to the film": {"r²SCAN+rVV10": 3.0, "PBEsol": 3.4, "LDA": 3.7, "methods_agree_on_the_sign": "yes"}, "1000 over the mean static permittivity": {"r²SCAN+rVV10": -3.0, "PBEsol": -3.2, "LDA": -2.8, "methods_agree_on_the_sign": "yes"}, "the permittivity between fields of ±1 MV/cm normal to the film": {"r²SCAN+rVV10": -8.7, "PBEsol": -11.2, "LDA": -8.5, "methods_agree_on_the_sign": "yes"}, "the gap, in eV": {"r²SCAN+rVV10": 0.04, "PBEsol": 0.05, "LDA": 0.06, "HSE06": 0.04, "dielectric-dependent hybrid": 0.04, "methods_agree_on_the_sign": "yes"}}, "r²SCAN+rVV10_structure": {"cell_A": [[3.713, 3.85, 0.0], [3.713, -3.85, 0.0], [0.0, 0.0, -9.719]], "fractional_positions": {"Ti": "0.0000 0.5000 0.4962; 0.5000 0.0000 0.4962; 0.2500 0.2500 0.2538; 0.0000 0.0000 0.9962; 0.2500 0.7500 0.7538; 0.7500 0.2500 0.7538; 0.7500 0.7500 0.2538; 0.5000 0.5000 0.9962", "O": "0.0000 0.5000 0.2947; 0.0000 0.5000 0.7062; 0.0000 0.0000 0.7947; 0.5000 0.0000 0.2947; 0.2500 0.2500 0.0438; 0.2500 0.2500 0.4553; 0.5000 0.0000 0.7062; 0.0000 0.0000 0.2062; 0.2500 0.7500 0.5438; 0.2500 0.7500 0.9553; 0.5000 0.5000 0.7947; 0.7500 0.2500 0.5438; 0.7500 0.7500 0.0438; 0.7500 0.7500 0.4553; 0.7500 0.2500 0.9553; 0.5000 0.5000 0.2062"}}, "run_times": ["a search with the learned potential PET-MAD, 2 runs (24 atoms): 53 to 60 s each on 16 vCPUs (AMD EPYC).", "PBEsol relaxation in VASP, 4 runs (24 atoms): 133 to 194 s each on 16 vCPUs (AMD EPYC, Intel Xeon).", "PBEsol forces on displaced atoms in VASP, 2 runs (24 atoms): 355 to 558 s each on 16 vCPUs (AMD EPYC, Intel Xeon).", "r²SCAN+rVV10 relaxation in VASP, 2 runs (24 atoms): 603 to 640 s each on 16 vCPUs (AMD EPYC, Intel Xeon).", "PBEsol permittivity and Born charges by perturbation theory in VASP, 3 runs (24 atoms): 568 to 895 s each on 16 vCPUs (AMD EPYC, Intel Xeon).", "r²SCAN+rVV10 forces on displaced atoms in VASP, 3 runs (24 atoms): 709 to 898 s each on 16 vCPUs (AMD EPYC).", "r²SCAN+rVV10 relaxation under constant forces in VASP (24 atoms): 735 s on 16 vCPUs (AMD EPYC).", "r²SCAN+rVV10 levels on a fine mesh in VASP (24 atoms): 474 s on 16 vCPUs (AMD EPYC).", "PBEsol relaxation under constant forces in VASP (24 atoms): 143 s on 16 vCPUs (AMD EPYC).", "PBEsol levels on a fine mesh in VASP, 3 runs (24 atoms): 165 to 258 s each on 16 vCPUs (AMD EPYC, Intel Xeon).", "LDA relaxation in VASP, 2 runs (24 atoms): 190 to 202 s each on 16 vCPUs (AMD EPYC, Intel Xeon).", "LDA forces on displaced atoms in VASP, 2 runs (24 atoms): 302 to 506 s each on 16 vCPUs (AMD EPYC).", "LDA permittivity and Born charges by perturbation theory in VASP (24 atoms): 439 s on 16 vCPUs (AMD EPYC).", "LDA relaxation under constant forces in VASP (24 atoms): 159 s on 16 vCPUs (AMD EPYC).", "LDA levels on a fine mesh in VASP (24 atoms): 245 s on 16 vCPUs (AMD EPYC).", "HSE06 single point in VASP, 2 runs (24 atoms): 485 to 549 s each on 32 vCPUs (AMD EPYC).", "dielectric-dependent hybrid single point in VASP (24 atoms): 634 s on 32 vCPUs (Intel Xeon).", "PBEsol levels corrected by G₀W₀ in VASP (6 atoms): 992 s on 32 vCPUs (AMD EPYC)."]}